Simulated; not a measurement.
{"formula": "Nb3NiRu2", "space_group": "Cmmm", "property": "Bader charges", "method": {"name": "r²SCAN, with Bader's analysis of the density", "program": "our DFT code", "known_error": "In our tests on over 100 crystals, our DFT code's and VASP's mean charges of an element differed by 0.01 e in the median, and by about 0.3 e at most, in perchlorates, where our DFT code's match a calculation with all the electrons."}, "notes": ["Sites are numbered by element in the order of the structure's list, and are given only where an element's atoms differ by 0.05 e or more.", "A Bader charge is not an oxidation state: in a salt it's usually smaller, and in an alloy it also counts how the atoms share the space.", "Our own script averages the atoms' charges, and gives any maximum of the density on a bond between two like atoms of a non-metal or metalloid to those atoms.", "Electrons between the atoms, as in an electride, count as an atom's unless the density has a maximum there."], "values": {"mean_charges_e": {"Nb": 1.05, "Ni": -0.9, "Ru": -1.13}, "charges_of_unlike_sites_e": {"Nb1": 1.21, "Nb2": 0.97, "Ru1": -1.11, "Ru2": -1.09, "Ru3": -1.16}, "mean_basin_volumes_Å3": {"Nb": 13.7, "Ni": 14.0, "Ru": 18.3}}, "structure": {"cell": {"a": 4.329, "b": 13.334, "c": 6.36}, "sites": [["Nb", "4k", 0, 0, 0.2579], ["Nb", "8n", 0, 0.3226, 0.2336], ["Ni", "4i", 0, 0.1375, 0], ["Ru", "2b", 0.5, 0, 0], ["Ru", "2c", 0.5, 0, 0.5], ["Ru", "4j", 0, 0.1663, 0.5]], "relaxed_in": "r²SCAN", "starting_structure": "a calculated one from the Alexandria database"}, "ground_state": {"method": "r²SCAN", "program": "our DFT code", "energy_above_hull_meV_per_atom": 83, "magnetic_order": "none"}, "run_times": {"this_property": ["Our DFT code, r²SCAN single point with Bader charges (12 atoms, 480 k-points): 75 s on 4 vCPUs (Intel Xeon)."]}}